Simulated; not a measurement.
{"formula": "MgNiCu14", "space_group": "Amm2", "property": "Bader charges", "method": {"name": "r²SCAN, with Bader's analysis of the density", "program": "our DFT code", "known_error": "In our tests on over 100 crystals, our DFT code's and VASP's mean charges of an element differed by 0.01 e in the median, and by about 0.3 e at most, in perchlorates, where our DFT code's match a calculation with all the electrons."}, "notes": ["Sites are numbered by element in the order of the structure's list, and are given only where an element's atoms differ by 0.05 e or more.", "A Bader charge is not an oxidation state: in a salt it's usually smaller, and in an alloy it also counts how the atoms share the space.", "Our own script averages the atoms' charges, and gives any maximum of the density on a bond between two like atoms of a non-metal or metalloid to those atoms.", "Electrons between the atoms, as in an electride, count as an atom's unless the density has a maximum there."], "structure": {"cell": {"a": 8.347, "b": 5.07, "c": 8.829}, "sites": [["Mg", "2a", 0, 0, 0], ["Ni", "2a", 0, 0, 0.4982], ["Cu", "2b", 0.5, 0, 0.3315], ["Cu", "2b", 0.5, 0, 0.8306], ["Cu", "4c", 0.2456, 0, 0.6648], ["Cu", "4c", 0.2548, 0, 0.1678], ["Cu", "4d", 0, 0.2475, 0.2509], ["Cu", "4e", 0.5, 0.249, 0.5822], ["Cu", "8f", 0.2544, 0.2465, 0.4152]], "relaxed_in": "r²SCAN", "starting_structure": "a calculated one from the Alexandria database"}, "values": {"mean_charges_e": {"Mg": 1.58, "Ni": -0.38, "Cu": -0.09}, "charges_of_unlike_sites_e": {"Cu1": -0.02, "Cu2": -0.01, "Cu3": 0.01, "Cu4": -0.1, "Cu5": -0.26, "Cu6": 0.0, "Cu7": -0.12}, "mean_basin_volumes_Å3": {"Mg": 4.9, "Ni": 13.3, "Cu": 12.0}}, "ground_state": {"method": "r²SCAN", "program": "our DFT code", "energy_above_hull_meV_per_atom": 33, "magnetic_order": "none"}, "run_times": {"this_property": ["Our DFT code, r²SCAN single point with Bader charges (16 atoms, 1,200 k-points): 3.6 min on 16 vCPUs (Intel Xeon)."]}}